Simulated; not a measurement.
{"title": "A matched pair for the selective deposition of Mo: MoO₂(acac)₂, with SiMe₃(NMe₂) as the inhibitor, on W(110) and on Si₃N₄", "precursor": "MoO₂(acac)₂ [bis(acetylacetonato)dioxomolybdenum]", "inhibitor": "SiMe₃(NMe₂) [(dimethylamino)trimethylsilane]", "co-reactant": "H₂ [hydrogen]", "series": ["Selective deposition: each precursor, after SiMe₃(NMe₂) [(dimethylamino)trimethylsilane], on two surfaces. The first is bare W(110), and the second is amorphous Si₃N₄ with 4.3 NH₂ and 4.3 NH per nm²", "Selective deposition: MoO₂(acac)₂ [bis(acetylacetonato)dioxomolybdenum], after each inhibitor, on two surfaces. The first is bare W(110), and the second is amorphous Si₃N₄ with 4.3 NH₂ and 4.3 NH per nm²"], "method": "Plane-wave PAW DFT, on periodic slabs. Learned potentials quenched any glass and proposed the poses and paths, and r²SCAN+rVV10 refined the lowest, so it gives the structures, bond lengths and charges. The other functionals' energies are single points on those structures, with hybrids only where the slab has a gap. A lower pose or path may exist, and only a few sorts of first reaction were searched. On a layer those were up to three sorts at what is left of the surface, and one attack on the inhibitor.", "known_errors": "Such calculations failed our test of whether they predict a measured selectivity. A kinetic rule, which we fixed beforehand, turned their energies into a call of growth on one surface, on the other, or with no selectivity. It was right for 22 of 50 published cases (44%), where always saying “no selectivity” is right for 25. Of the 25 selective cases it got 6 and had 3 backwards, and it called 9 of the other 25 selective. Where all the functionals agreed it was right for 19 of 38. On 24 further cases it got 11, as does that same guess. This tests the slabs, the energies and that rule together, and says nothing of any one energy's accuracy. The simpler comparisons of rates that are given here weren't tested themselves, and neither they nor the methods' agreement should be read as a forecast of whether or where a film grows. Each surface is one small, ideal patch, which is taken to stay as it is. A rate is that of the most reactive site that was found, however scarce, so a face with few such sites can seem as reactive as one with many. Steps, grain boundaries, dirt, later reactions, the precursor's decomposition in the gas and the growth of nuclei are left out, so a ratio of first steps' rates isn't a film's selectivity. This method's transition states missed our check against measurements: r²SCAN+rVV10 put 18 of 19, mostly of small molecules on silicon and metals, lower against the gas than experiments do, and was off by 0.38 eV on average (76% of their mean size, or 3.7 decades in a rate at 250 °C), and rev-vdW-DF2 by 0.30 eV (59%). A second check judged r²SCAN+rVV10's mean errors by pass marks that we fixed beforehand. Its measurements are mostly of small molecules, and its desorptions mostly of weakly bound ones, near 200 K. The 55 free-energy barriers to desorption from metals were 22% off, mostly too high, which passes, but is no better than guessing one value for all (rev-vdW-DF2 was 30% off, mostly too low, and misses). Without Au and Ag r²SCAN+rVV10's error is 32%, which would miss. The 31 on bare oxides and graphite were 18% off, which passes (rev-vdW-DF2 was 29% off, and misses). The 20 prefactors of desorption were 1.5 decades off, mostly too high, which only just passes, but is no better than guessing one value for all. The 16 free-energy barriers to a first reaction on metals were 26% off, mostly too low, which misses (rev-vdW-DF2 was 26% off, mostly too low, and misses). The 14 free-energy barriers to a layer's decomposition on metals were 51% off, mostly too high, which misses, and is no better than guessing one value for all (rev-vdW-DF2 was 50% off, and misses). The worst was four times too high, in a perfect layer that left its fragments no free site, and 3 more layers gave no value. The 10 chances that a precursor reacts at a collision were 4.2 decades off, too high in 8, which misses, and is no better than guessing one value for all (rev-vdW-DF2 was 4.0 decades off, too high in 8, and misses). About half of those references are our estimates from the dose that saturates a face, whereas the calculation is for its best site. The 12 chances that H₂ or CH₄ reacts at a collision with a metal were 1.6 decades off, too high in 12, which passes (rev-vdW-DF2 was 1.0 decades off, too high in 10, and passes). The 43 full layers' densities were 27% off, which misses. On metals the outcome was right for 42 of 43 molecules that react on heating, and 18 of 27 that leave whole, which misses. Another 5 of its slowest cases hadn't ended. No rate was checked for a precursor of Mo, Ru or Hf, on a native oxide, or for any precursor on a layer. The Si₃N₄ slab isn't in its lowest form. The values here count from the slab as it was prepared, unless they say otherwise.", "definitions": "Energies are electronic ones, in eV, with no zero-point term. A binding energy, a top and a reaction energy count from the surface and the molecule apart, and are negative where they lie lower. A reaction's top is its highest saddle, or what stands in for one, and its products may lie higher still. Its barrier is that top above the whole molecule's bound state, as it's given. No barrier was searched between that state and the gas or a path's start, so the desorption barrier is taken as the binding's size. A reaction's values are those of the site where its path was followed, and its product may lie lower at another. A table of the fastest reaction's rates takes each method's own fastest at each temperature. But on a layer each reaction's way in from the gas was followed too, and gives the top where it's the harder step. A layer's loss counts from the intact layer, with any co-reactant apart. It's that of one of the better-held molecules, so a weaker one may go sooner, and the last ones later. A method that has no value for it is given r²SCAN+rVV10's in the fates. Those and the uptakes are a freshly dosed layer's, before any co-reactant. A star marks what is bound to the surface, and ·H a molecule or ligand that has taken up a hydrogen.", "rates": {"about": "Rates are by transition-state theory, from each named method's energies on r²SCAN+rVV10's structures, with a value for each temperature. The spread is the range of the methods' logarithms. rev-vdW-DF2 and optB88-vdW are close kin, so their agreement shows little. Gases are ideal, with their translation, rigid rotation, symmetry number and spin. Calculated vibrations are r²SCAN+rVV10's harmonic ones, of the whole molecule and of the surface's light atoms that it engages. A small imaginary one counts as real, and any under 50 cm⁻¹ is raised to that. Estimated vibrations come from a rule of ours, which turns a gas's rigid motions into soft vibrations and is fitted to calculated ones, so their prefactors are only typical ones. On 919 calculated states, most of them outside that fit, it misses the free energy's thermal part by 12% on average (about 13-fold in a rate at 280 °C), and by far more with bulky ligands, so it's shifted to match a like calculated state where there is one. For a bulky precursor that is bonded or reacting on an insulator's layer, that shift instead comes from fits of ours to how tightly its structure is held, made on about 4,000 calculated states. With each face left out in turn, they miss those states' thermal part by 5% on average (about threefold in a rate at 250 °C). They're less sure in the most crowded states, and at a top that is no saddle. On a conductor's layer the same fits are used, and are less sure, since they were made on insulators. They're corrected there by half of their mean miss on the clean face, for that precursor or else for others. Every site is taken to cover 0.2 nm², to match the calculated one, to ignore its neighbours and to trap each molecule that strikes it while it's empty. Desorption follows from that by detailed balance. “At once” marks a constant over kT/h, about 10¹³ s⁻¹, where this theory fails and no spread is given. A reaction's rate is how fast an unreacted site is converted for good, if that were its only reaction. A product can fall back until its by-product leaves, or until a further step uses it up, which is assumed to take a second. Only the time that a site spends unreacted is counted, so a rate can exceed that step's. A layer's group that leaves as a molecule counts as lost only once it's in the gas. An H atom that splits off an arriving molecule on a metal is assumed not to return. The rate includes the wait for a molecule, so it can't exceed the collisions, and methods that all reach that limit may still differ on the barrier. Tunnelling, other conformers and a weakly bound molecule's free gliding are left out, so the spread isn't the whole error. These are single steps on an ideal face, and not rates of growth.", "celsius": [150, 250, 350], "pressures_Pa": {"precursor": 10, "inhibitor": 100, "co-reactant": 100}}, "surfaces": {"W(110)": {"is": "bare W(110)", "work_function_eV": {"r²SCAN+rVV10": 4.99}}, "Si₃N₄": {"is": "amorphous Si₃N₄ with 4.3 NH₂ and 4.3 NH per nm²", "note": "This is one patch of 1.2 nm² of one glass, whose sites differ from each other and from other patches'. Its top has tetrahedra that share an edge, which may be unusually reactive.", "slab's_band_edges_from_the_vacuum_eV": {"r²SCAN+rVV10": {"highest_filled": -4.53, "lowest_empty": -0.76}, "HSE06-D3(BJ)": {"highest_filled": -5.15, "lowest_empty": -0.75}}}}, "precursor_on_the_clean_surfaces": {"W(110)": {"cell": "1.48 nm², 84 atoms before the gas, 3×3 k-points and 540 eV", "doubts": ["Some of these results are doubtful; see the notes after them."], "whole_molecule": {"held_by": "7 bonds between its O and the face's W, 3 bonds between its Mo and the face's W and 4 bonds between its C and the face's W", "shortest_distances_Å": {"its O to the face's W": 2.01, "its Mo to the face's W": 2.82, "its C to the face's W": 2.33}, "its_most_stretched_bond": "Mo–O, by 24%", "bader_charge_of_the_bound_molecule_e": -2.5, "binding_energy_eV": {"r²SCAN+rVV10": -6.31, "rev-vdW-DF2": -5.32, "optB88-vdW": -5.24, "spread": "1.07 eV (17%)"}, "vibrations": "calculated", "desorption": {"log10_prefactor_per_second_at_250_C": 21.8, "log10_rate_constant_per_second": {"r²SCAN+rVV10": [-53.7, -39.2, -29.4], "rev-vdW-DF2": [-41.9, -29.7, -21.5], "optB88-vdW": [-41.0, -28.9, -20.8], "spread": [12.7, 10.3, 8.6]}}}, "fastest_reaction_by_r²SCAN+rVV10_at_250_C": {"equation": "MoO₂(acac)₂ → C₁₀H₁₃MoO₆* + H*, by C–H scission", "sort": "scission of one of its C–H bonds", "lengths_at_its_top_Å": {"C–H, parting": 1.45}, "bader_charge_of_the_gas's_atoms_at_its_end_e": -3.41, "barrier_eV": {"r²SCAN+rVV10": 0.0, "rev-vdW-DF2": -0.1, "optB88-vdW": 0.06, "spread": "0.16 eV"}, "top_eV": {"r²SCAN+rVV10": -6.31, "rev-vdW-DF2": -5.42, "optB88-vdW": -5.18, "spread": "1.13 eV (18%)"}, "reaction_energy_eV": {"r²SCAN+rVV10": -7.36, "rev-vdW-DF2": -6.38, "optB88-vdW": -6.18, "spread": "1.18 eV (16%)"}, "vibrations": "calculated"}, "log10_rate_of_the_fastest_reaction_per_site_per_second": {"r²SCAN+rVV10": [4.2, 4.1, 4.1], "rev-vdW-DF2": [4.2, 4.1, 4.1], "optB88-vdW": [4.2, 4.1, 4.1], "spread": [0.0, 0.0, 0.0]}, "other_reactions": [{"equation": "MoO₂(acac)₂ → MoO(acac)₂* + O*", "doubts": ["Some of these results are doubtful; see the notes after them."], "r²SCAN+rVV10": {"top_eV": -6.26, "reaction_energy_eV": -7.15}, "notes_on_the_results": {"doubts": ["One of its bonds parts where no saddle was located, so its saddle is that of another stage.", "Its saddle is very loose, or another motion's.", "Its reaction energy is that of a lower form of the product, to which no way was calculated."]}}, {"equation": "MoO₂(acac)₂ → MoO₂(acac)* + acac*", "doubts": ["Some of these results are doubtful; see the notes after them."], "r²SCAN+rVV10": {"top_eV": -5.49, "reaction_energy_eV": -6.48}, "notes_on_the_results": {"doubts": ["At 250 °C its product mostly falls back.", "One of its bonds parts where no saddle was located, so its saddle is that of another stage.", "Its reaction energy is that of a lower form of the product, to which no way was calculated."]}}], "notes_on_the_results": {"doubts": ["The bound molecule has a bond far longer than in the gas (Mo–O, by 24%), so it's only loosely called whole."]}}, "Si₃N₄": {"cell": "2.33 nm², 210 atoms before the gas, 1×1 k-points and 540 eV", "doubts": ["Some of these results are doubtful; see the notes after them."], "whole_molecule": {"held_by": "1 hydrogen bond between its O and the face's H", "shortest_distances_Å": {"its O to the face's H": 2.16}, "bader_charge_of_the_bound_molecule_e": -0.04, "binding_energy_eV": {"r²SCAN+rVV10": -1.21, "rev-vdW-DF2": -1.01, "optB88-vdW": -1.36, "HSE06-D3(BJ)": -1.36, "spread": "0.35 eV (29%)"}, "vibrations": "calculated", "desorption": {"log10_prefactor_per_second_at_250_C": 19.5, "log10_rate_constant_per_second": {"r²SCAN+rVV10": [6.3, 8.9, 10.6], "rev-vdW-DF2": [8.6, 10.7, 12.1], "optB88-vdW": [4.5, 7.4, 9.3], "HSE06-D3(BJ)": [4.5, 7.4, 9.3], "spread": [4.1, 3.3, 2.8]}}}, "fastest_reaction_by_r²SCAN+rVV10_at_250_C": {"equation": "N–H* + MoO₂(acac)₂ → N–MoO₂(acac)* + Hacac", "doubts": ["Some of these results are doubtful; see the notes after them."], "sort": "exchange of its acac with the face's N–H", "lengths_at_its_top_Å": {"N–H, parting": 1.5, "H–O, forming": 1.1, "Mo–N, forming": 2.06}, "barrier_eV": {"r²SCAN+rVV10": 0.72, "rev-vdW-DF2": 0.68, "optB88-vdW": 0.71, "HSE06-D3(BJ)": 0.66, "spread": "0.06 eV (8%)"}, "top_eV": {"r²SCAN+rVV10": -0.49, "rev-vdW-DF2": -0.33, "optB88-vdW": -0.65, "HSE06-D3(BJ)": -0.7, "ωB97M-V": -0.49, "spread": "0.37 eV (76%)"}, "reaction_energy_with_the_by_product_in_the_gas_eV": {"r²SCAN+rVV10": -0.03, "rev-vdW-DF2": -0.05, "optB88-vdW": -0.16, "HSE06-D3(BJ)": -0.38, "ωB97M-V": -0.02, "spread": "0.36 eV"}, "the_same_with_the_product_settled_to_a_lower_form_which_the_rates_do_not_use_eV": {"r²SCAN+rVV10": -0.21, "rev-vdW-DF2": -0.21, "optB88-vdW": -0.33, "HSE06-D3(BJ)": -0.59, "ωB97M-V": -0.25, "spread": "0.38 eV (181%)"}, "desorption_barrier_of_the_by_product_eV": {"r²SCAN+rVV10": 0.81, "rev-vdW-DF2": 0.62, "optB88-vdW": 0.84, "HSE06-D3(BJ)": 0.69, "ωB97M-V": 0.86, "spread": "0.24 eV (30%)"}, "vibrations": "calculated", "log10_prefactor_per_second_at_250_C": 12.6, "notes_on_the_results": {"doubts": ["Another proposed path, which might be lower, came to nothing in DFT."]}}, "log10_rate_of_the_fastest_reaction_per_site_per_second": {"r²SCAN+rVV10": [3.0, 1.9, 1.1], "rev-vdW-DF2": [1.2, 0.4, -0.2], "optB88-vdW": [4.0, 3.3, 2.4], "HSE06-D3(BJ)": [4.1, 3.7, 2.8], "spread": [2.9, 3.3, 3.0]}, "other_reactions": [{"equation": "N–H* + MoO₂(acac)₂ → N–MoO(OH)(acac)₂*", "doubts": ["Some of these results are doubtful; see the notes after them."], "r²SCAN+rVV10": {"top_eV": -0.32, "reaction_energy_eV": -0.7}, "notes_on_the_results": {"doubts": ["At 250 °C its product mostly falls back.", "Its reaction energy is that of a lower form of the product, to which no way was calculated."]}}], "notes_on_the_results": {"doubts": ["D3's coefficients for Mo switch near these structures, by a step of about 0.13 eV for each such atom, so HSE06-D3(BJ)'s values are less sure."]}}}, "inhibitor_on_the_clean_surfaces": {"W(110)": {"cell": "1.13 nm², 64 atoms before the gas, 3×3 k-points and 510 eV", "whole_molecule": {"held_by": "1 bond between its N and the face's W", "shortest_distances_Å": {"its N to the face's W": 2.41}, "its_most_stretched_bond": "Si–N, by 6%", "bader_charge_of_the_bound_molecule_e": -0.08, "binding_energy_eV": {"r²SCAN+rVV10": -1.38, "rev-vdW-DF2": -1.11, "optB88-vdW": -1.14, "spread": "0.27 eV (20%)"}, "vibrations": "calculated", "desorption": {"log10_prefactor_per_second_at_250_C": 19.1, "log10_rate_constant_per_second": {"r²SCAN+rVV10": [3.1, 6.2, 8.3], "rev-vdW-DF2": [6.4, 8.8, 10.5], "optB88-vdW": [6.1, 8.6, 10.2], "spread": [3.3, 2.6, 2.2]}}}, "fastest_reaction_by_r²SCAN+rVV10_at_250_C": {"equation": "SiMe₃(NMe₂) → C₅H₁₄NSi* + H*, by C–H scission", "doubts": ["Some of these results are doubtful; see the notes after them."], "sort": "scission of one of its C–H bonds", "lengths_at_its_top_Å": {"C–H, parting": 1.39}, "bader_charge_of_the_gas's_atoms_at_its_end_e": -1.13, "barrier_eV": {"r²SCAN+rVV10": 0.32, "rev-vdW-DF2": 0.34, "optB88-vdW": 0.43, "spread": "0.11 eV (34%)"}, "top_eV": {"r²SCAN+rVV10": -1.06, "rev-vdW-DF2": -0.76, "optB88-vdW": -0.7, "spread": "0.36 eV (34%)"}, "reaction_energy_eV": {"r²SCAN+rVV10": -2.61, "rev-vdW-DF2": -2.16, "optB88-vdW": -2.03, "spread": "0.58 eV (22%)"}, "vibrations": "calculated", "log10_prefactor_per_second_at_250_C": 12.1, "notes_on_the_results": {"doubts": ["Its reaction energy is that of a lower form of the product, to which no way was calculated."]}}, "log10_rate_of_the_fastest_reaction_per_site_per_second": {"r²SCAN+rVV10": [5.4, 5.3, 5.3], "rev-vdW-DF2": [5.4, 5.3, 4.8], "optB88-vdW": [5.4, 5.2, 4.4], "spread": [0.0, 0.1, 0.9]}, "other_reactions": [{"equation": "SiMe₃(NMe₂) → SiMe₃* + NMe₂*", "doubts": ["Some of these results are doubtful; see the notes after them."], "r²SCAN+rVV10": {"reaction_energy_eV": -2.57}, "notes_on_the_results": {"doubts": ["No path was found.", "On its path the molecule comes near its periodic image, so the values include that contact."]}}]}, "Si₃N₄": {"cell": "1.16 nm², 105 atoms before the gas, 1×1 k-points and 510 eV", "whole_molecule": {"held_by": "1 hydrogen bond between its N and the face's H", "shortest_distances_Å": {"its N to the face's H": 2.12}, "bader_charge_of_the_bound_molecule_e": 0.01, "binding_energy_eV": {"r²SCAN+rVV10": -0.71, "rev-vdW-DF2": -0.63, "optB88-vdW": -0.85, "HSE06-D3(BJ)": -0.76, "ωB97M-V": -0.79, "spread": "0.22 eV (31%)"}, "vibrations": "calculated", "desorption": {"log10_prefactor_per_second_at_250_C": 17.7, "log10_rate_constant_per_second": {"r²SCAN+rVV10": [10.6, 12.0, 12.9], "rev-vdW-DF2": [11.5, 12.8, "at once"], "optB88-vdW": [9.0, 10.7, 11.8], "HSE06-D3(BJ)": [10.0, 11.5, 12.5], "ωB97M-V": [9.7, 11.3, 12.3], "spread": [2.5, 2.1, null]}}}, "fastest_reaction_by_r²SCAN+rVV10_at_250_C": {"equation": "N–H* + SiMe₃(NMe₂) → N–SiMe₃* + HNMe₂", "sort": "exchange of its NMe₂ with the face's N–H", "lengths_at_its_top_Å": {"N–H, parting": 1.58, "H–N, forming": 1.1, "Si–N, forming": 2.41}, "barrier_eV": {"r²SCAN+rVV10": 1.38, "rev-vdW-DF2": 1.32, "optB88-vdW": 1.37, "HSE06-D3(BJ)": 1.37, "ωB97M-V": 1.45, "spread": "0.13 eV (9%)"}, "top_eV": {"r²SCAN+rVV10": 0.67, "rev-vdW-DF2": 0.69, "optB88-vdW": 0.52, "HSE06-D3(BJ)": 0.61, "ωB97M-V": 0.66, "spread": "0.17 eV (25%)"}, "reaction_energy_with_the_by_product_in_the_gas_eV": {"r²SCAN+rVV10": -0.42, "rev-vdW-DF2": -0.34, "optB88-vdW": -0.43, "HSE06-D3(BJ)": -0.54, "ωB97M-V": -0.44, "spread": "0.20 eV (48%)"}, "desorption_barrier_of_the_by_product_eV": {"r²SCAN+rVV10": 0.5, "rev-vdW-DF2": 0.45, "optB88-vdW": 0.59, "HSE06-D3(BJ)": 0.53, "ωB97M-V": 0.55, "spread": "0.14 eV (28%)"}, "vibrations": "calculated", "log10_prefactor_per_second_at_250_C": 11.4}, "log10_rate_of_the_fastest_reaction_per_site_per_second": {"r²SCAN+rVV10": [-9.9, -8.2, -7.1], "rev-vdW-DF2": [-10.1, -8.4, -7.2], "optB88-vdW": [-8.0, -6.8, -5.9], "HSE06-D3(BJ)": [-9.2, -7.7, -6.6], "ωB97M-V": [-9.8, -8.1, -7.0], "spread": [2.1, 1.6, 1.3]}}}, "inhibitor_layers": {"W(110)": {"form": "a layer of SiC₅H₁₄N from SiMe₃(NMe₂), held by C–W and N–W bonds (SiMe₃(NMe₂) → SiC₅H₁₄N* + ½ H₂)", "molecules_in_the_cell": 3, "molecules_per_nm2": 2.0, "height_Å": 5.4, "bonds_to_the_face": {"Si–W": {"for_each_molecule": 0.3, "mean_Å": 3.18}, "C–W": {"for_each_molecule": 2.3, "mean_Å": 2.36}, "N–W": {"for_each_molecule": 1.0, "mean_Å": 2.4}}, "share_of_the_face_hidden_from_above": 0.84, "widest_opening_from_above_Å": 1.4, "widest_opening_with_one_missing_Å": 7.0, "energy_of_adding_the_first_eV": {"r²SCAN+rVV10": -1.63, "rev-vdW-DF2": -1.39, "optB88-vdW": -1.34, "spread": "0.29 eV (18%)"}, "loss_by_heat": {"equation": "C₅H₁₄NSi* → CH₂* + C₄H₁₂NSi*", "doubts": ["Only the scission of one of each molecule's Si–C bonds was searched. Its other bonds may part far sooner.", "Some of these results are doubtful; see the notes after them."], "top_eV": {"r²SCAN+rVV10": 0.15, "rev-vdW-DF2": 0.16, "optB88-vdW": 0.23, "spread": "0.08 eV (53%)"}, "reaction_energy_eV": {"r²SCAN+rVV10": -0.3, "rev-vdW-DF2": -0.24, "optB88-vdW": -0.12, "spread": "0.18 eV (60%)"}, "vibrations": "calculated and estimated", "log10_rate_of_crossing_its_top_per_molecule_per_second": {"r²SCAN+rVV10": [10.7, 11.0, 11.3], "rev-vdW-DF2": [10.5, 10.9, 11.1], "optB88-vdW": [9.7, 10.2, 10.6], "spread": [1.0, 0.8, 0.7]}, "notes_on_the_results": {"doubts": ["By r²SCAN+rVV10 at 250 °C its product mostly falls back, so its rate of crossing is an upper limit on its decomposing by this path.", "In C₅H₁₄NSi* → CH₂* + C₄H₁₂NSi* nothing was followed to the gas. Its products lie where the path ended, which may be far above their lowest places. So the molecule may decompose nearly as fast as it crosses that top."]}}, "loss_by_H₂": {"equation": "C₅H₁₄NSi* + H₂ → SiMe₃(NMe₂) + H*", "doubts": ["Some of these results are doubtful; see the notes after them."], "top_eV": {"r²SCAN+rVV10": 0.24, "rev-vdW-DF2": 0.26, "optB88-vdW": 0.22, "spread": "0.04 eV (17%)"}, "reaction_energy_with_the_by_product_in_the_gas_eV": {"r²SCAN+rVV10": 0.5, "rev-vdW-DF2": 0.46, "optB88-vdW": 0.57, "spread": "0.11 eV (22%)"}, "vibrations": "calculated", "log10_rate_per_molecule_per_second": {"r²SCAN+rVV10": [-5.7, -1.5, 0.9], "rev-vdW-DF2": [-3.8, -0.5, 1.5], "optB88-vdW": [-4.0, -0.6, 1.6], "spread": [1.9, 1.0, 0.7]}, "notes_on_the_results": {"doubts": ["Its path passes through a minimum at -1.58 eV in r²SCAN+rVV10, and its rate includes the wait there, with another state's vibrations standing in for that minimum's.", "Its saddle is very loose, or another motion's.", "The layer is crowded, in that its weakest molecule gains 0.3 eV less than a lone one in r²SCAN+rVV10. Any one molecule's loss can relieve that, so a fast loss may only thin the layer."]}}}, "Si₃N₄": {"no_layer": "No layer was built, since by r²SCAN+rVV10 the whole molecule leaves within a second even at 100 °C, and no reaction that was found would leave a lasting product within an hour at 1 kPa and up to 400 °C."}}, "precursor_on_a_full_layer": {"W(110)": {"note": "These take the layer as given, though r²SCAN+rVV10 doesn't show it to stay at 150 or 250 or 350 °C.", "cell": "1.48 nm², with 147 atoms in the slab and its layer, 2×2 k-points and a cutoff of 540 eV", "doubts": ["Some of these results are doubtful; see the notes after them."], "not_searched": ["The clean face's reaction MoO₂(acac)₂ → MoO₂(acac)* + acac* wasn't searched here.", "The products of an attack at the N that anchors the inhibitor, with a ligand going to the face's W didn't keep their bonds as DFT relaxed them."], "whole_molecule": {"held_by": "bonding of its O to the face's W", "shortest_distances_Å": {"its O to the face's W": 1.85}, "height_of_its_Mo_above_the_undisturbed_layer's_highest_heavy_atom_Å": -1.4, "bader_charge_of_the_bound_molecule_e": -1.99, "binding_energy_eV": {"r²SCAN+rVV10": -2.66, "rev-vdW-DF2": -2.08, "optB88-vdW": -2.48, "spread": "0.58 eV (22%)"}, "vibrations": "estimated", "desorption": {"log10_prefactor_per_second_at_250_C": 23.1, "log10_rate_constant_per_second": {"r²SCAN+rVV10": [-8.0, -2.0, 2.0], "rev-vdW-DF2": [-1.1, 3.6, 6.7], "optB88-vdW": [-5.9, -0.3, 3.4], "spread": [6.9, 5.6, 4.7]}}}, "fastest_reaction_by_r²SCAN+rVV10_at_250_C": {"equation": "MoO₂(acac)₂ → MoO(acac)₂* + O*", "doubts": ["Some of these results are doubtful; see the notes after them."], "sort": "scission of its Mo–O bond", "lengths_at_its_top_Å": {"Mo–O, parting": 2.74}, "barrier_eV": {"r²SCAN+rVV10": 0.58, "rev-vdW-DF2": 0.76, "optB88-vdW": 0.86, "spread": "0.28 eV (48%)"}, "top_eV": {"r²SCAN+rVV10": -2.07, "rev-vdW-DF2": -1.32, "optB88-vdW": -1.62, "spread": "0.75 eV (36%)"}, "reaction_energy_eV": {"r²SCAN+rVV10": -3.32, "rev-vdW-DF2": -2.68, "optB88-vdW": -3.0, "spread": "0.64 eV (19%)"}, "vibrations": "estimated", "log10_prefactor_per_second_at_250_C": 12.6, "notes_on_the_results": {"doubts": ["The search moved inhibitors by up to 2.7 Å across the face, and the energies include that. No barrier to those moves was calculated, so the layer may block more than this shows."]}}, "log10_rate_of_the_fastest_reaction_per_site_per_second": {"r²SCAN+rVV10": [4.1, 4.1, 4.1], "rev-vdW-DF2": [3.6, 4.1, 2.4], "optB88-vdW": [2.6, 3.9, 3.9], "spread": [1.5, 0.2, 1.7]}, "other_reactions": [{"equation": "MoO₂(acac)₂ → C₁₀H₁₃MoO₆* + H*, by C–H scission", "r²SCAN+rVV10": {"top_eV": 0.14, "reaction_energy_eV": -0.67}}], "notes_on_the_results": {"doubts": ["The search moved inhibitors by up to 2.5 Å across the face, and the energies include that. No barrier to those moves was calculated, so the layer may block more than this shows."]}}}, "precursor_on_a_layer_with_one_molecule_missing": {"W(110)": {"note": "These take the layer as given, though r²SCAN+rVV10 doesn't show it to stay at 150 or 250 or 350 °C.", "cell": "1.48 nm², with 126 atoms in the slab and its layer, 2×2 k-points and a cutoff of 540 eV", "not_searched": ["No further reaction was searched, since in the learned potential the precursor reacts freely with the face itself."], "whole_molecule": {"held_by": "bonding of its Mo to the face's W, bonding of its O to the face's W and bonding of its C to the face's W", "shortest_distances_Å": {"its O to the face's W": 2.03, "its Mo to the face's W": 2.63}, "height_of_its_Mo_above_the_undisturbed_layer's_highest_heavy_atom_Å": -2.3, "bader_charge_of_the_bound_molecule_e": -2.8, "binding_energy_eV": {"r²SCAN+rVV10": -5.6, "rev-vdW-DF2": -4.56, "optB88-vdW": -4.69, "spread": "1.04 eV (19%)"}, "vibrations": "estimated", "desorption": {"log10_prefactor_per_second_at_250_C": 23.1, "log10_rate_constant_per_second": {"r²SCAN+rVV10": [-43.1, -30.4, -21.9], "rev-vdW-DF2": [-30.7, -20.4, -13.4], "optB88-vdW": [-32.4, -21.7, -14.5], "spread": [12.4, 10.0, 8.5]}}}, "fastest_reaction_by_r²SCAN+rVV10_at_250_C": {"equation": "MoO₂(acac)₂ → C₁₀H₁₃MoO₆* + H*, by C–H scission", "sort": "scission of one of its C–H bonds", "lengths_at_its_top_Å": {"C–H, parting": 1.45}, "barrier_eV": {"r²SCAN+rVV10": 0.27, "rev-vdW-DF2": 0.25, "optB88-vdW": 0.31, "spread": "0.06 eV (22%)"}, "top_eV": {"r²SCAN+rVV10": -5.33, "rev-vdW-DF2": -4.31, "optB88-vdW": -4.39, "spread": "1.02 eV (19%)"}, "reaction_energy_eV": {"r²SCAN+rVV10": -6.3, "rev-vdW-DF2": -5.12, "optB88-vdW": -5.2, "spread": "1.18 eV (19%)"}, "vibrations": "estimated", "log10_prefactor_per_second_at_250_C": 12.9}, "log10_rate_of_the_fastest_reaction_per_site_per_second": {"r²SCAN+rVV10": [4.2, 4.1, 4.1], "rev-vdW-DF2": [4.2, 4.1, 4.1], "optB88-vdW": [4.2, 4.1, 4.1], "spread": [0.0, 0.0, 0.0]}}}, "comparison": {"about": "These are calculated steps on ideal slabs, and no forecast of whether or where a film grows, even where the methods agree. A rule that we built on such steps called 22 of 50 published cases of selective deposition rightly (44%), where always saying “no selectivity” gets 25. What follows comes from the same states as the rates above. The precursor's uptake is how often an empty site gains it for at least a second. Where the bound molecule stays that long, every collision is assumed to count, less any that a calculated saddle before that state turns back. Otherwise it's the collisions times the chance of its likeliest reaction that leaves its central atom there. It has a range where a product can fall back or carry that atom off, or where the whole molecule, if it ignored its neighbours, would fill most sites but leaves within a second, as the further step that uses that state up takes a second or no time. Where r²SCAN+rVV10 has a by-product leave within that second, its calculated exit is the further step, and gives no range. By our own criterion the inhibitor stays where a lone molecule takes the layer's form within 100 s at 100 Pa, and then can't return to the gas within a second. A form that loses an H to a metal, or an acidic one to a bare metallic nitride's N or a metal's adsorbed O (whose hop to the metal is assumed), stays instead unless it's over 0.2 eV uphill in free energy, with that H adsorbed or gone as H₂ at 0.1 Pa, and always where we lack the H's energy. The layer is then taken to be complete, unless heat removes one of its molecules, or takes one over the top of a scission on a metal (other than a β hydrogen's), within a second, which may only thin it, and the precursor then has no rate. Nor has it where a form that wouldn't last crosses such a top, or loses one of two fragments other than H, sooner than it returns to the gas. Otherwise, where no form stays the surface is taken to be clean, though a few molecules may still break there, and where only another form does, whose layer wasn't calculated, the precursor has no rate. A layer is full by our own cut-off on what a further molecule gains, and a missing molecule's site is as it was before the inhibitor came. Further bonds, cross-links and reactions of a molecule's leftover ligands are left out, and only a few sorts of loss were searched. A form that has given off a by-product is assumed not to return, though on a hydroxylated oxide it might, by taking a neighbouring OH's proton.", "the_inhibitor's_fate": {"W(110)": {"note": "These leave out a possible way of decomposing, which wasn't searched.", "r²SCAN+rVV10": ["thins or decomposes", "thins or decomposes", "thins or decomposes"], "rev-vdW-DF2": ["thins or decomposes", "thins or decomposes", "thins or decomposes"], "optB88-vdW": ["thins or decomposes", "thins or decomposes", "thins or decomposes"]}, "Si₃N₄": {"r²SCAN+rVV10": ["reacts too slowly to stay", "reacts too slowly to stay", "reacts too slowly to stay"], "rev-vdW-DF2": ["reacts too slowly to stay", "reacts too slowly to stay", "reacts too slowly to stay"], "optB88-vdW": ["reacts too slowly to stay", "reacts too slowly to stay", "reacts too slowly to stay"], "HSE06-D3(BJ)": ["reacts too slowly to stay", "reacts too slowly to stay", "reacts too slowly to stay"], "ωB97M-V": ["reacts too slowly to stay", "reacts too slowly to stay", "reacts too slowly to stay"]}}, "log10_of_the_precursor's_uptake_on_W(110)_over_that_on_Si₃N₄": {"without the inhibitor": {"r²SCAN+rVV10": [1.2, 2.2, 3.0], "rev-vdW-DF2": [3.0, 3.8, 4.2], "optB88-vdW": [0.1, 0.8, 1.7], "spread": [2.9, 3.0, 2.5]}}, "at_250_C": {"the inhibitor": "By r²SCAN+rVV10, on W(110) the inhibitor thins or decomposes, and on Si₃N₄ it reacts too slowly to stay. On W(110) heat breaks up a better-held molecule of the layer in very roughly 10^-11 s (C₅H₁₄NSi* → CH₂* + C₄H₁₂NSi*, -0.3 eV), though its fragments may rejoin. What that leaves can differ from the calculated gap. On W(110) H₂ removes a better-held molecule of the layer in very roughly 10^2 s (C₅H₁₄NSi* + H₂ → SiMe₃(NMe₂) + H*, +0.5 eV), which may only thin it, as it's crowded. What that leaves can differ from the calculated gap.", "without the inhibitor": "By r²SCAN+rVV10, on W(110) the precursor binds by 6.3 eV and stays, and is assumed to be taken up at every collision, which is an upper limit, as any barrier on its way in is left out. On W(110) its bound state already has a bond far longer than in the gas, and so is partly reacted. On Si₃N₄ the precursor is taken up by reacting (N–H* + MoO₂(acac)₂ → N–MoO₂(acac)* + Hacac), at about 10^2 s⁻¹. On Si₃N₄ that reaction may have an easier way than the one that is given, so the rate may be too low. Its calculated uptake is at least tenfold faster on W(110) by r²SCAN+rVV10 and rev-vdW-DF2, but within tenfold on the two by optB88-vdW. It's over 1 s⁻¹ on both by all 3 methods."}}, "run_times": {"about": "Measured hours of all the calculations that this pair draws on, most of which other records share. A card is a GPU.", "programs": ["dft", "dft", "PET-MAD-S 1.6.0", "dft-python", "simple-dftd3 1.7"], "r²SCAN+rVV10": {"core_hours": 4223.42}, "rev-vdW-DF2": {"core_hours": 294.35}, "optB88-vdW": {"core_hours": 293.8}, "HSE06-D3(BJ)": {"core_hours": 38.82, "card_hours": 0.03}, "ωB97M-V": {"core_hours": 241.19, "card_hours": 0.07}, "searches, and other runs": {"core_hours": 779.44, "card_hours": 0.28}}}